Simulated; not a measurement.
{"material": "amorphous Si₇₈Ca₂₂ oxide", "family": "silicate glasses and oxynitrides", "design": {"base": "Si", "second": "Ca", "second_percent": 22, "third": null, "third_percent": 0, "fourth": null, "fourth_percent": 0, "nitrogen": 0}, "nominal_atomic_percent": {"Ca": 7.91, "O": 64.03, "Si": 28.06}, "method": "One cell of this glass, which learned potentials quenched from the melt and DFT then relaxed. One cell's values scatter about the glass's. Springs kept the hot anions from pairing. So fast a quench leaves more disorder than a real glass has, and the composition may really crystallise or unmix. VASP then calculated the cells in r²SCAN+rVV10 at one k-point, without spin. A cell counts as relaxed if no force is over 0.15 eV/Å. A learned potential proposes how the ions follow a strain or a field, and directions in which it slides are pinned. That can leave one cell's modulus a fifth too high. The moduli are Voigt's averages, an upper bound. Neighbours are counted within 1.32 times the cation's usual distance to its three nearest anions, and their means are over the cations. The mean bond length averages each kind of bond's median. The formation energy is from the elements' crystals and molecules, whose runs had their own cutoff and k-meshes, with no correction. The electrons' responses are plain r²SCAN's. The spectrum is of independent electrons on a finer mesh, with the empty bands raised by HSE06's shift. Tauc's line is fitted where α is 30,000 to 200,000 per cm, and no gap is given where it ends well below the cells' lowest transitions. The index is at 633 nm, from ε∞ in a finite field, with that spectrum's dispersion.", "check_against_measurements": {"summary": "Against measurements on dense films and bulk glasses of oxides and oxynitrides, this method's mean error, and its root-mean-square error in a change, were: density 1% low and 5% (45 cases); Young's modulus 18% low and 21% (29 cases); index 1% high and 3% (34 cases); dielectric constant κ 3% low and 37% (76 cases); Tauc gap 13% low and 23% (31 cases, and 1 with no value). Over amorphous materials of all sorts, they were 1% high and 2% for 50 bond lengths, and 1% high and 13% for 53 coordination numbers. No formation energy or thermal conductivity was compared.", "properties": {"density": {"bar": "met", "least_change_taken_as_resolved": "12%"}, "Young's modulus": {"bar": "missed, with an error in a change of 21% (23% among films), against a bar of 11% and 64% for predicting no change", "least_change_taken_as_resolved": "26%"}, "refractive index": {"bar": "missed, with an error in a change of 4.1% among films, against a bar of 3.5% and 19% for predicting no change", "least_change_taken_as_resolved": "7%"}, "dielectric constant κ": {"bar": "missed, with an error in a change of 37% (45% among films), against a bar of 15% and 90% for predicting no change", "least_change_taken_as_resolved": "57%"}, "Tauc gap": {"bar": "missed, with an error in a change of 23%, against a bar of 9% and 39% for predicting no change", "least_change_taken_as_resolved": "26%"}, "mean bond length": {"bar": "missed, with an error in a change of 2.7% among films, against a bar of 2% and 22% for predicting no change", "least_change_taken_as_resolved": "4%"}, "mean coordination number": {"bar": "missed, with an error in a change of 13% (15% among films), against a bar of 10% and 69% for predicting no change", "least_change_taken_as_resolved": "17%"}}}, "atoms_in_the_cell": {"Ca": 8, "O": 64, "Si": 28}, "density_g_per_cm3": 2.538, "youngs_modulus_gpa": 64.647, "mean_coordination": 4.528, "mean_bond_length_angstrom": 1.887, "formation_energy_ev_per_atom": -3.063, "bulk_modulus_gpa": 37.005, "shear_modulus_gpa": 26.739, "failures": [], "structure_from_the_learned_potential": {"cubic_cell_side_angstrom": 11.199, "positions_angstrom": {"Ca": [[8.694, 1.525, 8.401], [7.346, 5.142, 7.17], [7.025, 3.763, 10.342], [9.928, 5.103, 4.821], [3.958, 6.951, 8.171], [1.62, 9.86, 7.207], [4.007, 5.125, 1.996], [6.853, 10.659, 11.029]], "O": [[3.647, 2.247, 9.949], [10.572, 9.666, 8.238], [10.711, 2.761, 7.232], [1.043, 0.614, 6.384], [4.856, 4.187, 0.067], [1.945, 8.986, 4.7], [5.817, 1.718, 5.422], [11.028, 10.349, 10.678], [10.866, 9.256, 5.85], [2.491, 5.246, 6.573], [3.582, 2.537, 4.303], [5.828, 5.735, 3.957], [9.246, 9.604, 1.877], [4.565, 10.951, 10.06], [1.557, 1.733, 2.958], [0.072, 1.638, 10.073], [9.766, 8.123, 10.231], [5.384, 6.182, 6.595], [10.557, 1.481, 1.428], [0.49, 6.248, 10.825], [8.597, 10.615, 9.694], [8.535, 9.11, 4.355], [4.365, 9.8, 3.97], [3.504, 4.601, 8.861], [8.042, 5.029, 2.698], [8.564, 6.636, 5.567], [3.607, 9.187, 8.284], [5.135, 0.891, 2.956], [10.879, 8.235, 3.414], [7.806, 4.127, 5.101], [2.114, 2.767, 7.441], [1.014, 3.062, 5.091], [6.843, 10.203, 2.654], [6.385, 8.098, 5.176], [4.717, 9.891, 1.405], [0.653, 6.746, 5.174], [2.225, 4.371, 3.035], [0.437, 10.578, 2.577], [6.28, 1.604, 10.176], [6.602, 8.523, 10.845], [9.573, 6.486, 1.127], [2.02, 10.919, 9.37], [3.057, 8.94, 10.881], [8.823, 2.436, 10.736], [4.528, 3.54, 6.71], [9.064, 4.382, 8.519], [2.293, 4.329, 11.132], [11.023, 5.329, 6.947], [1.702, 0.568, 0.632], [4.688, 7.135, 0.69], [5.938, 3.332, 3.272], [0.254, 8.353, 1.013], [3.019, 8.178, 2.345], [4.919, 1.181, 7.881], [6.878, 2.92, 7.689], [9.231, 0.213, 6.704], [8.424, 8.882, 6.889], [10.943, 3.816, 0.402], [1.61, 7.46, 7.547], [7.062, 5.948, 0.453], [3.93, 7.295, 4.645], [7.56, 7.634, 2.421], [5.788, 6.306, 9.441], [0.544, 4.295, 9.151]], "Si": [[5.104, 2.119, 4.026], [3.632, 3.827, 10.324], [5.404, 6.804, 5.151], [10.821, 9.265, 2.166], [3.359, 9.956, 9.629], [0.762, 4.667, 10.697], [10.596, 7.299, 0.145], [4.877, 1.264, 9.511], [1.182, 6.234, 6.669], [5.599, 2.324, 6.932], [5.25, 10.503, 2.815], [2.08, 3.01, 3.821], [7.983, 8.117, 5.537], [0.929, 0.296, 10.433], [8.07, 6.3, 1.665], [3.301, 8.575, 3.91], [9.687, 9.934, 6.856], [10.562, 4.188, 8.05], [0.442, 8.324, 4.807], [0.762, 0.834, 1.941], [6.074, 7.044, 10.817], [6.941, 4.513, 3.843], [0.907, 2.158, 6.505], [3.136, 3.982, 7.373], [3.89, 8.537, 0.998], [8.032, 9.122, 2.845], [10.303, 2.348, 0.058], [9.879, 9.687, 9.722]]}}, "structure_relaxed_by_dft": {"cubic_cell_side_angstrom": 11.172, "positions_angstrom": {"Ca": [[8.639, 1.508, 8.374], [7.311, 5.176, 7.203], [7.035, 3.751, 10.304], [9.882, 5.067, 4.803], [3.943, 6.927, 8.161], [1.616, 9.834, 7.165], [4.011, 5.115, 2.012], [6.852, 10.626, 11.002]], "O": [[3.644, 2.221, 9.949], [10.56, 9.661, 8.207], [10.669, 2.756, 7.234], [1.021, 0.612, 6.366], [4.86, 4.175, 0.085], [1.917, 8.96, 4.663], [5.81, 1.716, 5.406], [11.013, 10.331, 10.653], [10.825, 9.232, 5.828], [2.465, 5.232, 6.571], [3.567, 2.519, 4.3], [5.814, 5.736, 3.94], [9.227, 9.588, 1.854], [4.571, 10.903, 10.019], [1.536, 1.756, 2.958], [0.116, 1.652, 10.056], [9.767, 8.098, 10.195], [5.346, 6.164, 6.576], [10.532, 1.455, 1.419], [0.521, 6.233, 10.814], [8.582, 10.588, 9.662], [8.503, 9.112, 4.348], [4.335, 9.781, 3.936], [3.501, 4.577, 8.854], [8.037, 5.021, 2.714], [8.53, 6.629, 5.542], [3.612, 9.166, 8.209], [5.119, 0.899, 2.927], [10.825, 8.196, 3.395], [7.772, 4.124, 5.123], [2.101, 2.751, 7.444], [1.006, 3.073, 5.097], [6.818, 10.179, 2.631], [6.349, 8.097, 5.17], [4.698, 9.868, 1.375], [0.632, 6.719, 5.163], [2.232, 4.385, 3.051], [0.448, 10.548, 2.601], [6.282, 1.59, 10.144], [6.608, 8.491, 10.817], [9.573, 6.487, 1.141], [2.031, 10.89, 9.335], [3.066, 8.882, 10.807], [8.812, 2.406, 10.687], [4.503, 3.535, 6.68], [9.025, 4.386, 8.54], [2.29, 4.292, 11.127], [10.968, 5.316, 6.94], [1.722, 0.548, 0.649], [4.7, 7.102, 0.674], [5.92, 3.334, 3.266], [0.287, 8.353, 1.005], [3.006, 8.148, 2.309], [4.901, 1.185, 7.855], [6.845, 2.941, 7.689], [9.188, 0.231, 6.675], [8.392, 8.869, 6.885], [10.905, 3.808, 0.425], [1.585, 7.448, 7.539], [7.07, 5.919, 0.451], [3.901, 7.276, 4.619], [7.538, 7.616, 2.42], [5.81, 6.264, 9.397], [0.538, 4.288, 9.143]], "Si": [[5.091, 2.115, 4.011], [3.633, 3.805, 10.32], [5.374, 6.797, 5.135], [10.8, 9.246, 2.16], [3.365, 9.917, 9.568], [0.763, 4.648, 10.693], [10.597, 7.288, 0.15], [4.875, 1.251, 9.487], [1.154, 6.218, 6.661], [5.584, 2.332, 6.91], [5.229, 10.483, 2.785], [2.073, 3.02, 3.827], [7.95, 8.114, 5.527], [0.954, 0.297, 10.411], [8.069, 6.286, 1.669], [3.275, 8.552, 3.875], [9.656, 9.925, 6.835], [10.518, 4.183, 8.053], [0.415, 8.293, 4.786], [0.766, 0.827, 1.949], [6.086, 7.008, 10.779], [6.924, 4.51, 3.85], [0.889, 2.158, 6.502], [3.119, 3.97, 7.364], [3.889, 8.502, 0.967], [8.015, 9.109, 2.83], [10.286, 2.333, 0.056], [9.871, 9.664, 9.693]]}}, "run_times": ["melt and quench on the learned potential PET-MAD-S 1.6 (with VASP's single points, to correct its pressure), 6 runs (100 atoms): 4,132 to 8,112 s each on 4 vCPUs (AMD EPYC, Intel Xeon).", "r²SCAN+rVV10 relaxation in VASP, 6 runs (100 atoms): 493 to 1,715 s each on 16 vCPUs (AMD EPYC, Intel Xeon).", "r²SCAN response to a field in VASP, 4 runs (100 atoms): 1,079 to 2,523 s each on 16 vCPUs (AMD EPYC, Intel Xeon).", "r²SCAN response to a field in VASP (again, by damped steps, as the Born charges had missed their sum rule), 3 runs (100 atoms): 2,355 to 3,127 s each on 16 vCPUs (AMD EPYC).", "r²SCAN+rVV10 force constants in VASP, 4 runs (100 atoms): 554 to 957 s each on 16 vCPUs (AMD EPYC).", "r²SCAN+rVV10 elastic constants in VASP, 6 runs (100 atoms): 883 to 1,369 s each on 16 vCPUs (AMD EPYC, Intel Xeon).", "HSE06 levels in VASP, 4 runs (100 atoms): 143 to 207 s each on 16 vCPUs (AMD EPYC, Intel Xeon).", "r²SCAN optical spectrum in VASP, 4 runs (100 atoms): 477 to 852 s each on 16 vCPUs (AMD EPYC)."]}